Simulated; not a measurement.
{"formula": "MgSeO3", "space_group": "Pnma", "property": "point defect", "of": {"defect": "N on O's site", "site": ["O", "4c", 0.0691, 0.25, 0.8208]}, "method": {"name": "HSE06 supercell at one k-point, with the atoms held where r²SCAN left them after a search in PBEsol, and corrected for its size", "program": "VASP 6.6.1, with our DFT code for the band gap and the permittivities, and pydefect 0.10.1 for the correction"}, "notes": ["Only the nearest neighbours are listed, so longer bonds may be left out.", "The remaining notes are on the crystal's structure and ground state.", "A real form can lie above another if it is made at high pressure or temperature. DFT can also misrank two forms, as r²SCAN puts rutile above anatase, and hcp Co above bcc.", "The gap in r²SCAN is typically 20 to 30% too narrow, by our tests."], "caution": "Some of these results are doubtful; see the notes after them.", "structure": {"cell": {"a": 5.933, "b": 7.663, "c": 5.004}, "sites": [["Mg", "4a", 0, 0, 0], ["Se", "4c", 0.0224, 0.25, 0.4819], ["O", "4c", 0.0691, 0.25, 0.8208], ["O", "8d", 0.1825, 0.0787, 0.3619]], "relaxed_in": "r²SCAN", "starting_structure": "a calculated one from the Materials Project"}, "values": {"host_band_gap_eV": 5.61, "stable_charges": [1, 0, -1], "transition_levels": [{"charges": "+1/0", "above_valence_band_eV": 0.64, "below_conduction_band_eV": 4.97}, {"charges": "0/-1", "above_valence_band_eV": 2.25, "below_conduction_band_eV": 3.36}]}, "ground_state": {"method": "r²SCAN", "program": "our DFT code", "energy_above_hull_meV_per_atom": 37, "magnetic_order": "none"}, "notes_on_the_results": {"notes": ["Charges from +1 to −1 were calculated, in a supercell of 80 atoms whose images lie 10.0 Å apart. There, at one mean-value k-point, away from Γ, VASP relaxed ten defect structures with PBEsol, and then, with r²SCAN, the best at each charge that the defect held. A relaxation stops, often at its first step in the second functional, once it is predicted to gain under 4 meV more in the first or 8 meV in the second, and that gain is counted. One that runs out of steps may have up to 50 meV left. The size correction (after Kumagai and Oba) uses a static permittivity of 7.2 to 10.6 by axis. Of two sites it is on the one that is lowest at a charge of −1, by 0.01 eV in PBEsol. Its other charges were started only there, and on another site its levels may differ.", "VASP then ran HSE06 on three of the defect's structures and on the perfect cell, with the atoms held. Those are the states that were stable in r²SCAN or might become so, and the hybrid hasn't tested any other charge. The valence-band top is the perfect cell's highest level, moved by r²SCAN's step from its k-point to the true top, and the gap of 5.6 eV is HSE06's by our DFT code.", "As the Fermi level rises through the gap, the defect's charge goes from +1 to 0, then −1. (+1/0) lies 0.64 eV above the valence-band top and 4.97 eV below the conduction-band bottom. (0/−1) lies 2.25 eV above the valence-band top and 3.36 eV below the conduction-band bottom.", "Counting from the valence-band top, the study from r²SCAN's energies, in the same gap, has (+1/0) at 0.50 eV; (0/−1) at 2.21 eV.", "At a charge of −1, it has 1 Se at 1.68 Å and 2 Mg at 2.10 Å, where O had 1 Se at 1.72 Å and 2 Mg at 2.15 Å. At a charge of 0, with one unpaired electron and 71% of the atoms' spin on one N, it has 1 Se at 1.74 Å and 2 Mg at 2.18 Å, where O had 1 Se at 1.72 Å and 2 Mg at 2.15 Å. At a charge of +1, it has 2 Se at 1.84 to 2.00 Å and 2 Mg at 2.31 Å, where O had 1 Se at 1.72 Å and 2 Mg at 2.15 Å, and lies 0.6 Å off the site.", "In the study in r²SCAN, the last hole at a charge of +1 is bound hardly more deeply, if at all, than one that traps itself in the perfect crystal, which gains 0.47 eV with its self-interaction avoided. So it may belong or pass to the host, and that charge may not be stable. HSE06 often makes so wide a gap too narrow, by a few tenths of an eV or, in the widest, by over 2 eV, so levels may lie further from one edge or both than is given, and one just inside the true gap may be missed.", "The remaining notes are on the crystal's structure and ground state.", "The crystal lies 37 meV per atom above another structure of this formula, one built by analogy with a form of NiSeO₃, in space group C2/c."], "on_the_method": {"known_error": "Only two deep acceptors' levels were checked, which were 0.06 and 0.13 eV deeper than measured."}}, "run_times": {"this_property": ["Our DFT code, r²SCAN single point (20 atoms, 54 k-points): 10 s on 4 vCPUs (AMD EPYC).", "Our DFT code, HSE06 single point with band energies (20 atoms, 24 k-points, bands at 2 k-points): 53 s on 16 vCPUs (AMD EPYC).", "Our DFT code, r²SCAN single point with band energies (20 atoms, 96 k-points, bands at 4 k-points): 14 s on 4 vCPUs (AMD EPYC).", "Our DFT code, r²SCAN DFPT Γ-point phonons, permittivity and Born charges with their ground state (20 atoms, 54 k-points, further k-points of its own for the field's response): 34 s on 16 vCPUs (AMD EPYC).", "pydefect, finite-size charge corrections, 11 runs: 2 s each on 4 vCPUs, summing to 22 s.", "Its runs, timed or not, include those on the perfect crystal, and the semilocal search for the defect's structures."]}}